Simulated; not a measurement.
{"formula": "K4MgW3O12", "space_group": "P-1", "property": "surface energy and band edges", "of": {"face": "(1 0 0)", "terminations": ["O (out of WO2), with K at 0.80 Å, O at 1.19 Å, WO (out of WO2) at 1.59 Å and K at 1.82 Å beneath it as cut", "O (out of WO2), with O at 1.19 Å, WO (out of WO2) at 1.59 Å and K at 1.81 Å beneath it as cut"]}, "method": {"name": "r²SCAN on a slab", "program": "dft"}, "notes": ["The cut isn't flat, but goes round some atoms.", "The cut breaks 14.2 K–O (2.62 to 3.37 Å) and 2.0 Mg–O (2.01 Å) bonds per nm², for the two new faces together.", "The slab's two sides differ, so its energy and stress are their means, and any pair of numbers is in the order of the terminations.", "The slab is bare and stoichiometric. A learned potential (PET-OMat) chose its cut.", "The values leave out spin–orbit coupling.", "The remaining notes are on the crystal's structure and ground state.", "In a wide-gap oxide of Ti, V, Nb, Ta, Mo or W, the gap in r²SCAN is typically 0 to 15% below the measured edge of absorption, by our tests."], "caution": "Some of these results are doubtful; see the notes after them.", "structure": {"cell": {"a": 7.791, "b": 9.92, "c": 9.964, "alpha": 93.2, "beta": 106.26, "gamma": 105.86}, "sites": [["K", "1a", 0, 0, 0], ["K", "1d", 0.5, 0, 0], ["K", "2i", 0.1422, 0.5635, 0.8843], ["K", "2i", 0.2451, 0.5269, 0.4717], ["K", "2i", 0.2817, 0.2401, 0.7774], ["Mg", "2i", 0.3395, 0.1222, 0.4512], ["W", "2i", 0.1162, 0.8516, 0.6088], ["W", "2i", 0.2616, 0.8151, 0.2554], ["W", "2i", 0.3809, 0.3585, 0.1906], ["O", "2i", 0.0543, 0.6973, 0.272], ["O", "2i", 0.1123, 0.1472, 0.4956], ["O", "2i", 0.1045, 0.6739, 0.6296], ["O", "2i", 0.1764, 0.9494, 0.7778], ["O", "2i", 0.2041, 0.4422, 0.1411], ["O", "2i", 0.2571, 0.9954, 0.268], ["O", "2i", 0.2672, 0.7825, 0.0814], ["O", "2i", 0.2965, 0.9237, 0.5294], ["O", "2i", 0.3404, 0.2171, 0.0563], ["O", "2i", 0.387, 0.3017, 0.3603], ["O", "2i", 0.4001, 0.5137, 0.7854], ["O", "2i", 0.4659, 0.7807, 0.3676]], "relaxed_in": "r²SCAN", "starting_structure": "a measured one from the Crystallography Open Database", "slab": {"atoms": 120, "thickness_A": 21.4, "surface_cell": {"a": 9.96, "b": 9.92, "gamma": 86.8}}}, "values": {"mean_surface_energy_J_per_m2": null, "ionisation_energy_eV": null, "electron_affinity_eV": null}, "ground_state": {"method": "r²SCAN", "program": "dft", "energy_above_hull_meV_per_atom": 4, "magnetic_order": "none"}, "notes_on_the_results": {"notes": ["As cut, the slab has an electric field inside, from a polar cut or from charge that passes between its sides, and it wasn't relaxed. Another termination of this face needn't have one. Such a field tilts a slab's levels, and makes its energy depend on its thickness. So its figures are unreliable, and none is given as a value."], "on_the_method": {"known_error": "None applies, since it gives no value."}}, "run_times": {"this_property": ["The learned potential PET-OMat, first guess at the structure, which DFT may not use (40 atoms): 17 s on 4 vCPUs (AMD EPYC).", "The learned potential PET-OMat, screening and relaxations of candidate slabs, 5 runs: from 3.1 min (at most 128 atoms, 1 face) to 14 min (at most 128 atoms, 12 faces) on 16 vCPUs (AMD EPYC), summing to 32 min.", "r²SCAN relaxation in a fixed cell, 4 runs (6 k-points, cell with vacuum): from 1.7 min (80 atoms, 6 steps) to 3.0 min (120 atoms, 6 steps) on 16 vCPUs (Intel Xeon), summing to 9.0 min.", "r²SCAN single point, 19 runs: from 14 s (40 atoms, 3×3×3 k-mesh) to 19 min (120 atoms, 36 k-points, cell with vacuum) on 16 vCPUs (Intel Xeon), summing to 89 min.", "r²SCAN single point with band energies, 4 runs: from 14 s (40 atoms, 12 k-points, bands at 1 k-point) to 3.9 min (120 atoms, 9 k-points, bands at 17 k-points, cell with vacuum) on 16 vCPUs, summing to 5.9 min.", "HSE06 single point with band energies (40 atoms, 12 k-points, bands at 3 k-points): 55 s on 32 vCPUs (Intel Xeon).", "HSE06 single point, 2 runs (80 atoms, 4 k-points, cell with vacuum): 4.1 to 6.2 min each on 16 vCPUs (Intel Xeon).", "Together these used 40 vCPU-hours.", "These runs were for 5 cuts of its faces together."]}}